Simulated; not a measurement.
{"formula": "Nb3Sn", "space_group": "Pm-3n", "property": "optical response and colour of a metal", "method": {"name": "r²SCAN", "program": "dft", "known_error": "In our tests on 21 metals, its reflectance near 633 nm missed the measured one by 4 percentage points in the median, but by 19 to 28 in copper, TiN and AuAl₂, and in an earlier test by 38 in VN."}, "notes": ["The spectrum is that of independent particles, without local fields or spin–orbit coupling. The free electrons' damping isn't calculated, but taken as 0.1 eV. The transitions between bands are smeared by 0.1 eV, and their lifetimes, which would smooth peaks and dips, are left out.", "A reflectance is a flat surface's at normal incidence, and the colour is that of its mirror reflection in daylight. They and ε are means over polarisations. The film is free-standing and has that mean ε, and the sunlight is AM1.5G. The sphere is far smaller than the wavelength, and a value for a range is a mean over photon energy.", "These are the figures of the magnetic order that is given, and can change much with that order. The plasma energy and colour can be far off if the moments are false.", "The lowest plasmon is taken as the first energy at which ε₁ rises through zero with an ε₂ under 2, or under 5 if that zero is sharp. The strongest peak of energy loss can lie far higher. Over 8 eV ε₁ often grazes zero, so the plasmon can be many eV wide, and another zero could have counted. Its energy hasn't been tested against measurement."], "caution": "The crystal's structure or ground state is in some doubt; see the notes after the results.", "structure": {"cell": {"a": 5.304}, "sites": [["Nb", "6c", 0.25, 0, 0.5], ["Sn", "2a", 0, 0, 0]], "relaxed_in": "r²SCAN", "starting_structure": "a measured one from the Crystallography Open Database"}, "values": {"unscreened_plasma_energy_of_free_electrons_eV": 3.61, "lowest_plasmon_eV": 20.12, "interband_onset_eV": null, "reflectance_percent": {"450 nm": 54, "550 nm": 54, "633 nm": 58, "650 nm": 58}, "permittivity_at_633_nm": {"ε1": 0.25, "ε2": 27}, "interband_ε2": {"0.5 eV": 75, "0.75 eV": 47, "1 eV": 33, "1.25 eV": 36, "1.5 eV": 35, "2 eV": 26, "3 eV": 21, "5 eV": 8.9}, "colour_CIELAB": {"L*": 79, "a*": 3, "b*": 1, "C*": 3}, "sunlight_absorbed_by_an_opaque_piece_percent": 40, "daylight_through_a_10_nm_film_percent": 19, "absorption_of_a_small_sphere_in_water_um2_per_um3": {"400 to 700 nm": 11, "700 to 1350 nm": 4.1}, "mean_interband_ε2_from_800_to_2500_nm": 42}, "ground_state": {"method": "r²SCAN", "program": "dft", "energy_above_hull_meV_per_atom": 0, "magnetic_order": "ferromagnetic", "kind_of_order_is_decided_in_this_method": false}, "notes_on_the_results": {"notes": ["The mean ε₁ first rises through zero at 0.97 eV, but with an ε₂ of 34 that is too damped to count as a plasmon. The lowest zero that is sharp, or has little loss, is the plasmon at 20.12 eV.", "The mean ε₂ of the transitions between bands is already over 1 at 0.3 eV, the lowest energy that is looked at, so no onset is given. A clear window, in which it stays under 1 just above the plasmon, is looked for only where the plasmon lies under 5 eV.", "The absorption of a small sphere of it in water has no strong, clear peak between 0.5 and 5 eV, but rises to 60 μm² per μm³ by 5 eV. The sphere's plasmon needs ε₁ near −3.5 and a small ε₂.", "The remaining notes are on the crystal's structure and ground state.", "The magnetic order is undecided, since the lowest states are too close to rank with confidence. DFT often gives a metal weak moments that the real one lacks, so this one's may not be real."]}, "run_times": {"this_property": ["r²SCAN single point with independent-particle optics (8 atoms, 686 k-points, 74 empty bands, spin-polarised): 6.6 min on 4 vCPUs (AMD EPYC)."]}}